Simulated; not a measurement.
{"formula": "Ru2OF5", "space_group": "P3_121", "property": "refractive index and optical absorption", "method": {"name": "r²SCAN by independent particles, moved to HSE06's gap, without excitons, local fields, phonons or spin–orbit coupling", "program": "dft", "known_error": "We have no test on magnets, and in our tests on 54 other crystals with direct gaps over 1.2 eV, it missed the refractive index measured below the gap by 3% on average."}, "notes": ["The onsets share the error of HSE06's gap. In our one test on a magnet of a 4d or 5d metal HSE06's gap was about 2 eV wider than the measured one, and in 44 magnetic insulators of 3d metals it missed by 0.7 eV on average.", "Coordinates of k are in the reciprocal axes of the conventional cell.", "The remaining notes are on the crystal's structure and ground state.", "r²SCAN can choose the wrong magnetic order, or give one to a crystal that really has none."], "caution": "Some of these results are doubtful; see the notes after them.", "structure": {"cell": {"a": 4.938, "c": 13.73}, "sites": [["Ru", "6c", 0.0181, 0.3255, 0.921], ["O", "3a", 0.9439, 0, "1/3"], ["F", "3b", 0.6938, 0, "5/6"], ["F", "6c", 0.0025, 0.6522, 0.4976], ["F", "6c", 0.3091, 0.6524, 0.3307]], "relaxed_in": "r²SCAN", "starting_structure": "a guess, made by putting other elements into another crystal's structure, and relaxing or resizing it with learned potentials"}, "values": {"refractive_index_at_long_wavelengths": 2.8, "electronic_permittivity": 7.81, "refractive_index_at_589_nm": 4.16, "refractive_index_at_589_nm_by_polarisation": {"across c": 4.07, "along c": 4.34}, "birefringence_at_long_wavelengths": 0.304, "birefringence_at_589_nm": 0.505, "abbe_number": null, "onset_of_direct_absorption_at_1_per_μm_eV": 1.76, "onset_above_band_gap_eV": 0.04, "onset_of_direct_absorption_at_10_per_μm_eV": 1.81, "direct_absorption_at_589_nm_per_μm": 32, "efficiency_of_an_ideal_solar_cell_0.5_μm_thick_by_direct_absorption_percent": 27.1}, "ground_state": {"method": "r²SCAN", "program": "dft", "energy_above_hull_meV_per_atom": 0, "magnetic_order": "ferrimagnetic"}, "notes_on_the_results": {"notes": ["Every transition is moved up by 1.07 eV, which makes the least direct gap 1.76 eV, as in HSE06. The band gap in HSE06 is 1.72 eV, and without phonons nothing is absorbed between the two.", "The transition across r²SCAN's least direct gap, at a point near k = (0.31, 0.05, 0.25), is weak: its Kane energy 2|p|²/m is 0.03 eV, as a mean over polarisations (0.03 across c and 0.04 along c). No transition at that point up to 3.0 eV higher has a mean Kane energy of 1 eV. But absorption is strong just above that gap, so the transition across the least direct gap doesn't describe the edge.", "Up to 9 eV, the mean ε₂, smoothed by 0.1 eV, has peaks of 13 at 2.3 eV, 11 at 3.1 eV and 2.1 at 6.3 eV.", "Light of 589 nm lies above the direct gap, so the index there is the real part of a complex one, which we haven't tested and which can change fast with the wavelength. The mean index doesn't rise from 656 nm to 486, where it is 3.79 and 2.65, so it has no Abbe number.", "Sunlight (AM1.5G) offers 21.8 mA/cm² above the band gap of 1.72 eV, of which a film 500 nm thick on a mirror, with no reflection at its front, absorbs 20.7. With only the radiative loss of a perfect absorber with that gap, a film's efficiency would be 27.1%. That is as uncertain as the absorption near the edge.", "The shift exceeds the gap that it corrects, so the strength of the absorption near the edge is uncertain. Where that absorption is strong, the index is uncertain too, even at long wavelengths. In a magnet one shift for all transitions is crude, and those within an ion's own shell, which colour many such crystals, are missing. Its magnetic order, with its orbitals, has less symmetry than the given structure, and so adds to any difference between polarisations. Domains, or warmth, would average that part out.", "The order of its spins splits polarisations that the given structure makes alike, so the spread of the onsets is unsure, and the birefringence may owe something to that order.", "The remaining notes are on the crystal's structure and ground state.", "In its magnetic order, a distortion shifts atoms by up to 0.02 Å, which is averaged out in the structure that is given.", "Without a U, the gap in r²SCAN of a compound with moments on an open d shell can be several times too narrow.", "The ground state leaves out spin–orbit coupling, which is strong on Ru, and can change or remove the moments, and with them the order and any gap."]}, "run_times": {"this_property": ["HSE06 single point with band energies (24 atoms, 30 k-points, bands at 13 k-points, spin-polarised): 3.7 min on 16 vCPUs (AMD EPYC).", "r²SCAN single point with independent-particle optics (24 atoms, 160 k-points, 206 bands, k·p interpolation between the k-points, spin-polarised): 3.1 min on 16 vCPUs (AMD EPYC).", "r²SCAN single point with independent-particle optics (24 atoms, 160 k-points, 1 k-point for the optics, 61 empty bands, spin-polarised): 3.2 min on 16 vCPUs (AMD EPYC).", "Together these used 2.7 vCPU-hours."]}}